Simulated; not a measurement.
{"formula": "Ca5(PO4)3F", "space_group": "P6_3/m", "property": "relaxed structure and ground state", "method": {"name": "r²SCAN+D3", "program": "dft", "in_general": "The crystal is relaxed with density functional theory in a plane-wave PAW code, using r²SCAN+D3, with spin. That is r²SCAN, a meta-GGA functional, with the D3(BJ) correction for dispersion forces. DFT starts from a learned potential's guess (PET-MAD or PET-OMat) where that lies near the starting structure, and from the starting structure too where the guess goes far. A few collinear magnetic orders are tried wherever a moment survives, and the relaxation keeps the starting symmetry unless such an order lowers it. All this is at 0 K, for perfectly ordered crystals, without zero-point energy, spin–orbit coupling or a Hubbard U. D3 adds an attraction between pairs of atoms, whose strength goes by their elements and their numbers of neighbours. It is used with Becke–Johnson damping and without its three-body term. D4 has one, but its pair terms differ too, since they depend on charges and have other fitted numbers. In the binding between layers, chains or molecules, that difference outweighed the triples in about half of 38 crystals that we compared. For some elements the pairs' strength can change abruptly with the number of neighbours, which put steps of up to 75 meV per atom in the energies of their measured crystals as we scaled the cells. Such steps turned up with Cr, Mn, Fe, Co, Ni, Ge, Mo, Tc, Ru, Pd, In, Sn, W, Re, Tl and Pb, though seldom with some of them."}, "structure": {"cell": {"a": 9.316, "c": 6.848}, "sites": [["Ca", "4f", "1/3", "2/3", 0.0007], ["Ca", "6h", 0.0067, 0.2482, 0.25], ["P", "6h", 0.3985, 0.3683, 0.25], ["O", "6h", 0.1584, 0.6738, 0.25], ["O", "6h", 0.5325, 0.1224, 0.25], ["O", "12i", 0.0862, 0.3414, 0.5692], ["F", "2a", 0, 0, 0.25]], "relaxed_in": "r²SCAN+D3", "starting_structure": "a measured one from the Crystallography Open Database", "before_relaxation": {"space_group": "P6_3/m", "cell": {"a": 9.372, "c": 6.883}, "sites": [["Ca", "4f", "1/3", "2/3", 0.0011], ["Ca", "6h", 0.0071, 0.249, 0.25], ["P", "6h", 0.3984, 0.369, 0.25], ["O", "6h", 0.1575, 0.6731, 0.25], ["O", "6h", 0.5335, 0.1211, 0.25], ["O", "12i", 0.084, 0.3411, 0.5708], ["F", "2a", 0, 0, 0.25]]}}, "values": {"volume_Å3_per_atom": 12.25, "density_g_per_cm3": 3.25, "formation_energy_eV_per_atom": -3.306, "band_gap_eV": 6.48, "least_direct_gap_eV": 6.53, "magnetic_order": "none"}, "measured": ["Measured at an unlisted temperature: a = 9.372 Å and c = 6.883 Å (source paper unknown; COD 2104755). The relaxed volume is 1.7% smaller. In the measured cell, the relaxed fractional coordinates put every atom within 0.03 Å of its measured place."], "notes_on_the_results": {"notes": ["Relaxed Ca₅(PO₄)₃F: space group P6_3/m, 42 atoms in the primitive cell, 12.25 Å³ per atom, 3.25 g/cm³", "Neighbours: Ca1 has 9 O (3 at 2.38, 3 at 2.43 and 3 at 2.78 Å). Ca2 has 1 F at 2.28 Å and 6 O at 2.33 to 2.68 Å [distorted CaFO₆ pentagonal bipyramid]. P has 4 O (1 at 1.53 and 3 at 1.54 Å). O1 and O3 have 1 P at 1.53 to 1.54 Å and 3 Ca (2 at 2.33 to 2.47 and 1 at 2.68 to 2.78 Å). O2 has 1 P at 1.54 Å and 3 Ca (1 at 2.35 and 2 at 2.43 Å). F has 3 Ca at 2.28 Å. The shortest Ca–Ca distance is 3.41 Å.", "Formation energy: −3.306 eV per atom, from fcc Ca (space group Fm-3m), black P (space group Cmce; measured enthalpies start from red P or else from white P, which lies higher), O₂ molecules and F₂ molecules.", "Magnetism: no moments survive from a start with parallel spins.", "Band gap (r²SCAN+D3): 6.48 eV, indirect, from a point near k = (0.14, 0.16, 0) to Γ. At their nearest, the two edges' k-points lie 0.20 Å⁻¹ apart. The least direct gap is 6.53 eV, at Γ. Here k is in the reciprocal axes of the conventional cell."]}, "run_times": {"this_calculation": ["The learned potential PET-MAD, first guess at the structure, which DFT may not use (42 atoms): 18 s on 4 vCPUs (Intel Xeon).", "r²SCAN+D3 single point, 2 runs (42 atoms): 9 s (96 k-points) and 12 s (36 k-points, spin-polarised) on 16 vCPUs (AMD EPYC).", "r²SCAN+D3 relaxation (42 atoms, 36 k-points, 6 steps): 13 s on 16 vCPUs (AMD EPYC).", "r²SCAN+D3 single point with band energies, 3 runs (42 atoms, 36 k-points): from 10 s (bands at 17 k-points) to 20 s (bands at 49 k-points) on 16 vCPUs (AMD EPYC), summing to 45 s.", "s-dftd3, D3 dispersion energies at several volumes (42 atoms): 1 s on 4 vCPUs (Intel Xeon).", "Together these used 22 vCPU-minutes."]}}